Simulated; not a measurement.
{"formula": "Cu4TeSe3", "space_group": "Pmn2_1", "property": "relaxed structure and formation energy", "method": {"name": "r²SCAN", "program": "dft", "known_error": "On compounds other than oxides and halides in our tests, it missed measured formation enthalpies by 0.06 eV per atom and volumes by 1.6% on average. Its competing phases and elements may have used any of our builds. Put on one zero, their energies agreed within 0.13 meV per atom in nine of ten, but about one magnetic run in fifty ended in another state."}, "notes": ["A learned potential took the relaxation's first steps, and DFT finished it. No distortion of lower symmetry was looked for, except any that an order of spins or orbitals brings, so the crystal may be unstable against one.", "The values with spin–orbit coupling rest on a further run, with no atom moved. All the others leave it out.", "The hull is built from a list of measured and predicted phases of these elements, in the same method. Most of those were relaxed by a learned potential and then loosely by DFT, which in a few left the potential's cell as it was.", "In our tests the cohesive energies of 22 transition metals missed by 0.4 eV per atom on average, and a compound carries its elements' errors in proportion.", "The states at the Fermi level are averaged over about 0.1 eV.", "A label such as Cu1 counts that element's sites, in the structure's order.", "The formation energy is relative to fcc Cu, trigonal Te and trigonal Se.", "Our list of phases has no other structure of this formula, so none was compared."], "structure": {"cell": {"a": 7.696, "b": 6.584, "c": 6.69}, "sites": [["Cu", "2a", 0, 0.1654, 0], ["Cu", "2a", 0, 0.8101, 0.4765], ["Cu", "4b", 0.2359, 0.6565, 0.9767], ["Te", "2a", 0, 0.1644, 0.6237], ["Se", "2a", 0, 0.8294, 0.1259], ["Se", "4b", 0.2497, 0.3313, 0.1252]], "relaxed_in": "r²SCAN", "before_relaxation": {"source": "a calculated one from the Alexandria database", "space_group": "Pmn2_1", "cell": {"a": 7.804, "b": 6.635, "c": 6.748}, "sites": [["Cu", "2a", 0, 0.1642, 0], ["Cu", "2a", 0, 0.8107, 0.4753], ["Cu", "4b", 0.2373, 0.6558, 0.9759], ["Te", "2a", 0, 0.1648, 0.6237], ["Se", "2a", 0, 0.827, 0.1247], ["Se", "4b", 0.2498, 0.3298, 0.1245]]}}, "values": {"formation_energy_eV_per_atom": -0.141, "energy_above_hull_meV_per_atom": 34, "cohesive_energy_eV_per_atom": 3.32, "band_gap_eV": 0.0, "states_at_fermi_level_per_eV_per_atom": 0.7, "unenhanced_sommerfeld_coefficient_mJ_per_K2_per_mol_of_atoms": 1.66, "density_g_per_cm3": 6.06, "volume_Å3_per_atom": 21.19, "magnetic_order": "none", "formation_energy_with_spin_orbit_eV_per_atom": -0.141, "band_gap_with_spin_orbit_eV": 0.0, "states_at_fermi_level_with_spin_orbit_per_eV_per_atom": 0.7, "dimensions_of_bonding": 3, "is_polar": true, "nearest_neighbours_Å": {"Cu–Se": 2.35, "Cu–Te": 2.52}, "neighbours": {"Cu1": "3 Se (2 at 2.36 and 1 at 2.37 Å) and 1 Te at 2.52 Å [CuSe₃Te tetrahedron]", "Cu2": "3 Se (1 at 2.35 and 2 at 2.36 Å) and 1 Te at 2.53 Å [CuSe₃Te tetrahedron, angles 102 to 116°]", "Cu3": "3 Se at 2.36 Å and 1 Te at 2.55 Å [CuSe₃Te tetrahedron, angles 103 to 117°]", "Te": "4 Cu (1 at 2.52, 1 at 2.53 and 2 at 2.55 Å)", "Se1": "4 Cu (1 at 2.35, 2 at 2.36 and 1 at 2.37 Å)", "Se2": "4 Cu at 2.36 Å"}, "shortest_distances_of_other_pairs_Å": {"Cu–Cu": 3.63}, "lowest_mixture_of_other_formulas": [{"formula": "CuSe", "space_group": "P-3m1", "share_of_atoms": 0.75, "formation_energy_eV_per_atom": -0.203, "structure_is_from": "our own calculations"}, {"formula": "CuTe", "space_group": "C2/m", "share_of_atoms": 0.25, "formation_energy_eV_per_atom": -0.091, "structure_is_from": "our own calculations"}], "energy_above_that_mixture_meV_per_atom": 34}, "notes_on_the_results": {"notes": ["Through its 1 Te and 3 Se, each Cu shares corners with 12 Cu (Cu–Se/Te–Cu 100 to 114°).", "The CuTe in the mixture lies 12 meV per atom below a measured form, which is in space group Pmmn (COD 1526237).", "The relaxed crystal is itself among the listed phases, one from Alexandria.", "No lower state came from starting with parallel or opposed spins."]}, "run_times": {"relaxation_and_ground_state": ["The learned potential PET-MAD, first guess at the structure, which DFT may not use (16 atoms): 12 s on 4 vCPUs (Intel Xeon).", "r²SCAN single point, 2 runs (16 atoms): 54 s (96 k-points, light settings) and 73 s (36 k-points, spin-polarised) on 4 vCPUs (Intel Xeon).", "r²SCAN single point, 10 runs (16 atoms): from 17 s (96 k-points, spin-polarised, light settings) to 87 s (256 k-points) on 16 vCPUs, summing to 6.0 min.", "r²SCAN relaxation, 2 runs (16 atoms): 52 s (120 k-points, 7 steps) and 83 s (256 k-points, 5 steps) on 16 vCPUs (Intel Xeon).", "r²SCAN single point with band energies (16 atoms, 150 k-points, bands at 142 k-points): 48 s on 16 vCPUs (Intel Xeon).", "r²SCAN single point with density of states (16 atoms, 54 k-points, 432-point k-mesh for the density of states): 28 s on 16 vCPUs (Intel Xeon).", "r²SCAN+SOC single point with density of states (16 atoms, 54 k-points, 432-point k-mesh for the density of states): 1.8 min on 16 vCPUs (Intel Xeon).", "Together these used 3.2 vCPU-hours."]}}